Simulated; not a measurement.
{"formula": "Rh2IrZn8", "space_group": "Immm", "property": "Bader charges", "method": {"name": "r²SCAN, with Bader's analysis of the density", "program": "our DFT code", "known_error": "In our tests on over 100 crystals, our DFT code's and VASP's mean charges of an element differed by 0.01 e in the median, and by about 0.3 e at most, in perchlorates, where our DFT code's match a calculation with all the electrons."}, "notes": ["Sites are numbered by element in the order of the structure's list, and are given only where an element's atoms differ by 0.05 e or more.", "A Bader charge is not an oxidation state: in a salt it's usually smaller, and in an alloy it also counts how the atoms share the space.", "Our own script averages the atoms' charges, and gives any maximum of the density on a bond between two like atoms of a non-metal or metalloid to those atoms.", "Electrons between the atoms, as in an electride, count as an atom's unless the density has a maximum there.", "The values leave out spin–orbit coupling."], "structure": {"cell": {"a": 4.104, "b": 6.695, "c": 11.207}, "sites": [["Rh", "4i", 0, 0, 0.2863], ["Ir", "2a", 0, 0, 0], ["Zn", "4h", 0, 0.1872, 0.5], ["Zn", "4j", 0.5, 0, 0.1448], ["Zn", "8l", 0, 0.3004, 0.1438]], "relaxed_in": "r²SCAN", "starting_structure": "a calculated one from the Alexandria database"}, "values": {"mean_charges_e": {"Rh": -0.77, "Ir": -1.11, "Zn": 0.33}, "charges_of_unlike_sites_e": {"Zn1": 0.26, "Zn2": 0.41, "Zn3": 0.33}, "mean_basin_volumes_Å3": {"Rh": 17.9, "Ir": 20.1, "Zn": 12.3}}, "ground_state": {"method": "r²SCAN", "program": "our DFT code", "energy_above_hull_meV_per_atom": 53, "magnetic_order": "none"}, "run_times": {"this_property": ["Our DFT code, r²SCAN single point with Bader charges (11 atoms, 648 k-points): 52 s on 4 vCPUs (AMD EPYC)."]}}